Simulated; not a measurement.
{"material": "amorphous SiO₂/largely crystalline HfO₂ with an oxide layer of 50% Pm and 50% Sm, at 10.9×10¹⁴ cations/cm²", "family": "thinner and thicker dipole layers between amorphous silica and largely crystalline hafnia", "design": {"dopant": "Pm", "codopant": "Sm", "share": 50, "cations": 12}, "added_cations_1e14_per_cm2": {"Pm": 5.44, "Sm": 5.44}, "method": "Learned potentials made this structure. NEP89 quenched the two films, and PET-MAD relaxed them, and then, with every mass set to 25 u, melted the middle of the stack at 5000 K, held it at 3200 K for 4.5 ps, cooled it to 1400 K in 9 ps and then to 100 K, and relaxed it. r²SCAN in our DFT code at 500 eV (PAW, Γ point, dipole correction) then relaxed it for up to 12 steps, towards 0.12 eV/Å. Atoms tagged 0 stayed where the potentials put them, and those tagged 2 moved as one body. The undoped stacks' and crystalline oxides' values were calculated beforehand in our DFT code, with the same PAW files. A threshold shift is the vacuum step of a blank, which is the same stack with a layer of HfO₂, less this stack's. The learned potential is poor for open 4f shells, so it melted La in place of Pm, and only the DFT relaxation tells the two apart. There Pm is trivalent, with its 4f electrons held in the core, so their levels are left out of the gap. The learned potential is poor for open 4f shells, so it melted Y in place of Sm, and only the DFT relaxation tells the two apart. There Sm is trivalent, with its 4f electrons held in the core, so their levels are left out of the gap. The blank's layer has as many cations as this one. What HSE06 adds to the blank is taken from a blank with eight. No cell was tested for whether bonds still join the silica to the hafnia.", "check_against_measurements": "At this dose the method failed its check. With La, Al and Y, mean shifts from the blank were 0.37 V off, where predicting no shift gives 0.29, though the three came out in the measured order. From the stack with no layer, which wasn't the check's zero, they were 0.20 V off. The measured values were interpolated or scaled from other doses, and the other elements and quantities are unchecked at this one. No measured shift was compared for Pm. No measured shift was compared for Sm.", "limits": "There is no silicon channel, gate metal or fixed charge, and the layer was put at the interface by hand. The potentials have no explicit long-range electrostatics. PET-MAD's energies favour large dipoles more than r²SCAN's do, so it probably exaggerates differences between layers. The slab's free faces can set its gap. The melt's height is fixed by an assumed volume for each oxide, which the added thickness mostly repeats.", "note": "This is one small glass. Its step scatters from glass to glass by 0.6 to 1.2 V, depending on the layer, so only the mean of many is a prediction. A state's shares are as our DFT code divides it among the atoms, and another division would give other shares.", "caution": "Some of these results are doubtful; see the notes after them.", "zero_of_the_shifts": "The blank only adds HfO₂ to HfO₂, which should shift nothing, yet its vacuum step lies 0.41 ± 0.05 V from that of the stack with no layer, for an unknown cause. So the zero of these shifts is unsure by about that much, and those from the blank were mostly more negative than the measured ones.", "threshold_shift_of_all_cells_V": {"mean": -0.766, "standard_error": 0.071, "cells": 128, "mean_from_the_stack_with_no_layer": -0.356}, "r2SCAN": {"vacuum_step_hafnia_less_silica_eV": -0.248, "slab_gap_eV": 4.169, "highest_filled_state_shares": {"O": 0.95, "Si": 0.0, "Hf": 0.03, "Pm": 0.0, "Sm": 0.01}, "lowest_empty_state_shares": {"O": 0.63, "Si": 0.06, "Hf": 0.08, "Pm": 0.13, "Sm": 0.11}, "threshold_shift_V": -1.109, "largest_force_left_eV_per_angstrom": 0.087, "dopants": {"Pm": {"effective_coordination_number": 5.14, "oxygen_bond_angstrom": 2.346, "share_of_its_oxygens_on_Si": 0.58, "share_of_its_oxygens_on_Hf": 0.38}, "Sm": {"effective_coordination_number": 5.77, "oxygen_bond_angstrom": 2.312, "share_of_its_oxygens_on_Si": 0.24, "share_of_its_oxygens_on_Hf": 0.69}}, "Si_O_Si_bridges": 41, "oxygens_on_one_Si": 14, "O_O_bonds": 0}, "structure_from_the_learned_potentials": {"cell_angstrom": [10.5, 10.5, 31.0], "elements": "O Si O Si O O O Si Si Si Si O O O O O O O Si O O O O O O O O Si Si O O O Si Si Si Si O O O O O Si O Si Si O O Si O O O Si Si Si O O Si O O O O O O O O O O Si Si O O Si O O O O Hf O Hf O Hf O O O O O O O Hf O O O O Hf O Hf Hf Hf Hf Hf O O O O O O O O Hf Hf O O O O O O O O Hf Hf O O Hf O Hf O O Hf O Hf O Hf O O Hf O Hf O Hf Hf O Hf O O O O O Pm Pm O Sm O O Pm Sm Sm O O O O O O O Pm O Sm Sm O Pm O O O Sm Pm", "tags": "111000110111011110001100110111010010110011110001111000000001000001000001122112111111121221121221221122221211112111222112122222222112112122121122111111111111111111111111111111", "positions_angstrom": [[2.292, 0.868, 15.755], [1.776, 2.989, 11.089], [6.941, 2.338, 10.286], [8.991, 2.382, 6.542], [5.299, 9.043, 7.441], [9.316, 6.219, 5.456], [0.261, 2.383, 11.15], [7.307, 2.562, 11.852], [4.609, 7.704, 8.024], [1.213, 4.47, 13.536], [5.391, 9.651, 14.767], [1.827, 9.974, 10.153], [9.418, 9.768, 7.804], [8.14, 3.966, 12.007], [6.844, 5.72, 9.879], [0.071, 4.934, 12.493], [4.248, 5.18, 9.788], [3.86, 3.095, 8.329], [1.38, 1.75, 6.901], [6.755, 5.609, 5.449], [2.219, 3.538, 12.568], [4.841, 7.652, 9.621], [10.026, 8.776, 5.455], [5.055, 3.831, 6.19], [8.338, 6.409, 12.626], [9.018, 0.86, 9.832], [8.08, 2.36, 7.896], [5.351, 6.253, 10.337], [1.792, 9.991, 16.467], [1.408, 8.326, 12.278], [10.437, 7.407, 7.654], [6.026, 2.678, 12.775], [5.292, 5.45, 6.122], [2.692, 6.386, 6.473], [2.588, 0.747, 9.561], [8.342, 5.941, 9.082], [3.729, 5.528, 16.894], [9.406, 5.451, 10.197], [0.071, 2.704, 6.814], [8.96, 0.892, 5.838], [1.934, 4.074, 9.91], [9.69, 1.179, 11.264], [0.158, 10.136, 16.419], [0.801, 9.209, 11.119], [9.948, 10.167, 6.305], [8.339, 5.241, 7.641], [8.464, 3.611, 5.623], [7.655, 1.441, 9.141], [10.398, 10.367, 11.901], [7.99, 4.602, 19.487], [4.283, 9.863, 13.598], [4.161, 2.634, 6.807], [5.199, 0.071, 7.956], [8.218, 5.172, 6.022], [0.951, 0.298, 6.303], [2.693, 2.35, 6.136], [10.4, 7.28, 6.023], [2.547, 5.174, 7.566], [3.906, 0.121, 8.934], [10.291, 8.486, 10.092], [8.208, 7.57, 8.923], [5.4, 6.366, 7.489], [3.919, 6.022, 5.439], [6.625, 0.3, 8.664], [1.715, 1.569, 8.464], [2.818, 1.758, 10.825], [4.995, 1.237, 6.83], [9.597, 8.398, 8.653], [3.162, 4.442, 8.894], [3.12, 7.67, 7.367], [1.366, 6.71, 5.621], [9.133, 5.299, 11.83], [4.814, 3.774, 15.029], [1.895, 9.72, 25.557], [1.896, 6.222, 25.561], [2.11, 8.54, 15.75], [4.192, 4.658, 21.448], [1.894, 2.719, 25.557], [6.87, 9.711, 19.773], [0.208, 6.217, 21.889], [4.28, 0.778, 21.437], [2.985, 6.313, 21.776], [2.632, 4.392, 20.225], [5.52, 6.289, 21.849], [0.148, 0.767, 19.796], [4.3, 4.472, 23.548], [8.962, 8.038, 15.835], [9.55, 4.477, 23.546], [3.046, 7.97, 25.133], [7.971, 0.957, 19.525], [0.226, 9.758, 21.894], [9.554, 7.97, 23.548], [2.978, 9.686, 21.772], [3.042, 0.97, 25.13], [6.821, 0.972, 23.744], [1.558, 6.236, 20.298], [0.46, 9.72, 24.028], [5.711, 6.221, 24.032], [4.176, 8.015, 21.485], [9.309, 7.964, 21.39], [9.547, 0.976, 23.545], [1.575, 4.472, 23.743], [9.586, 9.724, 25.496], [9.584, 2.724, 25.497], [6.065, 2.922, 17.648], [9.588, 6.222, 25.503], [8.208, 9.701, 21.407], [8.132, 7.858, 19.562], [1.586, 9.82, 20.283], [9.245, 4.459, 21.448], [6.825, 4.473, 23.742], [2.784, 7.992, 19.971], [0.192, 2.74, 21.809], [5.441, 8.023, 19.84], [4.296, 0.971, 23.547], [7.147, 6.221, 25.56], [4.337, 9.722, 25.505], [8.798, 2.696, 17.163], [6.711, 6.294, 19.973], [8.292, 0.972, 25.129], [5.422, 0.692, 19.802], [4.337, 6.219, 25.501], [8.296, 7.971, 25.132], [1.58, 7.971, 23.741], [3.043, 4.469, 25.131], [7.144, 2.724, 25.558], [6.827, 7.97, 23.743], [5.707, 2.723, 24.031], [7.146, 9.72, 25.558], [9.285, 0.975, 21.279], [8.144, 2.751, 21.464], [5.708, 9.72, 24.032], [6.166, 6.328, 17.939], [5.535, 9.663, 21.902], [0.457, 2.722, 24.028], [8.163, 6.21, 21.534], [8.294, 4.472, 25.131], [1.571, 0.971, 23.741], [9.446, 4.284, 18.085], [0.459, 6.222, 24.032], [5.392, 4.681, 19.879], [5.496, 4.629, 16.771], [4.302, 7.977, 23.55], [4.334, 2.721, 25.5], [8.663, 0.875, 15.216], [5.068, 2.718, 21.762], [8.448, 1.451, 12.277], [9.101, 9.475, 14.184], [3.08, 7.799, 13.701], [0.821, 3.304, 17.681], [7.21, 1.124, 16.88], [6.846, 9.055, 14.383], [1.641, 6.5, 18.208], [6.36, 5.117, 13.387], [1.32, 2.7, 19.83], [1.647, 5.051, 16.498], [1.999, 5.69, 14.244], [0.279, 8.042, 19.999], [9.968, 5.7, 16.906], [2.104, 9.685, 18.064], [4.848, 8.403, 15.717], [0.018, 4.658, 19.84], [2.716, 1.14, 20.253], [10.25, 7.993, 17.664], [5.516, 0.616, 15.472], [6.957, 7.697, 16.367], [6.535, 2.715, 19.86], [6.718, 5.634, 15.512], [4.024, 1.903, 14.159], [0.781, 3.518, 14.771], [5.105, 6.399, 11.931], [6.912, 9.569, 17.734], [10.485, 1.853, 16.038], [3.769, 7.704, 17.843]]}, "structure_after_r2SCAN": {"cell_angstrom": [10.5, 10.5, 31.0], "elements": "O Si O Si O O O Si Si Si Si O O O O O O O Si O O O O O O O O Si Si O O O Si Si Si Si O O O O O Si O Si Si O O Si O O O Si Si Si O O Si O O O O O O O O O O Si Si O O Si O O O O Hf O Hf O Hf O O O O O O O Hf O O O O Hf O Hf Hf Hf Hf Hf O O O O O O O O Hf Hf O O O O O O O O Hf Hf O O Hf O Hf O O Hf O Hf O Hf O O Hf O Hf O Hf Hf O Hf O O O O O Pm Pm O Sm O O Pm Sm Sm O O O O O O O Pm O Sm Sm O Pm O O O Sm Pm", "tags": "111000110111011110001100110111010010110011110001111000000001000001000001122112111111121221121221221122221211112111222112122222222112112122121122111111111111111111111111111111", "positions_angstrom": [[2.565, 1.147, 15.457], [1.818, 2.986, 11.069], [7.004, 2.348, 10.288], [8.991, 2.382, 6.542], [5.299, 9.043, 7.441], [9.316, 6.219, 5.456], [0.316, 2.354, 11.178], [7.412, 2.595, 11.84], [4.609, 7.704, 8.024], [1.419, 4.719, 13.334], [5.589, 9.954, 14.568], [1.752, 9.998, 10.039], [9.418, 9.768, 7.804], [8.302, 3.955, 12.0], [6.842, 5.71, 9.874], [0.248, 5.071, 12.284], [4.236, 5.192, 9.799], [3.86, 3.095, 8.329], [1.38, 1.75, 6.901], [6.755, 5.609, 5.449], [2.343, 3.597, 12.491], [4.844, 7.653, 9.616], [10.026, 8.776, 5.455], [5.055, 3.831, 6.19], [8.393, 6.406, 12.519], [9.06, 0.853, 9.798], [8.08, 2.36, 7.896], [5.358, 6.26, 10.34], [2.046, 10.27, 16.148], [1.636, 8.384, 12.169], [10.437, 7.407, 7.654], [6.13, 2.802, 12.74], [5.292, 5.45, 6.122], [2.692, 6.386, 6.473], [2.591, 0.751, 9.547], [8.342, 5.941, 9.082], [3.936, 6.049, 16.684], [9.445, 5.42, 10.116], [0.071, 2.704, 6.814], [8.96, 0.892, 5.838], [1.918, 4.052, 9.868], [9.738, 1.156, 11.227], [0.415, 10.456, 16.125], [0.847, 9.185, 11.076], [9.948, 10.167, 6.305], [8.339, 5.241, 7.641], [8.464, 3.611, 5.623], [7.674, 1.431, 9.14], [10.423, 10.328, 11.883], [8.238, 5.052, 19.389], [4.497, 10.103, 13.372], [4.161, 2.634, 6.807], [5.199, 0.071, 7.956], [8.218, 5.172, 6.022], [0.951, 0.298, 6.303], [2.693, 2.35, 6.136], [10.4, 7.28, 6.023], [2.547, 5.174, 7.566], [3.906, 0.121, 8.934], [10.298, 8.443, 10.096], [8.208, 7.57, 8.923], [5.4, 6.366, 7.489], [3.919, 6.022, 5.439], [6.625, 0.3, 8.664], [1.715, 1.569, 8.464], [2.849, 1.748, 10.808], [4.995, 1.237, 6.83], [9.597, 8.398, 8.653], [3.162, 4.442, 8.894], [3.12, 7.67, 7.367], [1.366, 6.71, 5.621], [9.239, 5.323, 11.756], [4.893, 4.086, 14.878], [2.16, 10.157, 25.392], [2.16, 6.659, 25.396], [2.326, 8.801, 15.451], [4.426, 5.114, 21.298], [2.158, 3.157, 25.393], [7.113, 10.095, 19.628], [0.47, 6.669, 21.723], [4.531, 1.186, 21.263], [3.219, 6.776, 21.613], [2.902, 4.889, 20.031], [5.768, 6.736, 21.697], [0.397, 1.141, 19.59], [4.565, 4.91, 23.383], [9.283, 8.459, 15.67], [9.814, 4.915, 23.382], [3.31, 8.408, 24.968], [8.237, 1.306, 19.371], [0.502, 10.2, 21.727], [9.818, 8.407, 23.383], [3.227, 10.105, 21.636], [3.307, 1.408, 24.965], [7.085, 1.41, 23.579], [1.807, 6.697, 20.125], [0.724, 10.157, 23.863], [5.975, 6.659, 23.867], [4.428, 8.446, 21.315], [9.555, 8.368, 21.232], [9.811, 1.414, 23.38], [1.84, 4.91, 23.578], [9.851, 10.161, 25.331], [9.849, 3.162, 25.332], [6.155, 3.342, 17.487], [9.852, 6.659, 25.338], [8.473, 10.098, 21.267], [8.385, 8.259, 19.394], [1.844, 10.221, 20.14], [9.507, 4.894, 21.301], [7.089, 4.911, 23.577], [3.043, 8.446, 19.788], [0.479, 3.176, 21.639], [5.663, 8.419, 19.64], [4.561, 1.409, 23.382], [7.412, 6.659, 25.396], [4.602, 10.16, 25.34], [8.973, 3.154, 17.138], [6.947, 6.717, 19.82], [8.556, 1.41, 24.964], [5.663, 1.074, 19.622], [4.602, 6.657, 25.336], [8.561, 8.408, 24.967], [1.844, 8.409, 23.577], [3.307, 4.907, 24.967], [7.408, 3.161, 25.394], [7.092, 8.408, 23.578], [5.971, 3.16, 23.866], [7.41, 10.158, 25.393], [9.551, 1.367, 21.104], [8.45, 3.157, 21.314], [5.972, 10.158, 23.868], [6.384, 6.639, 17.785], [5.797, 10.082, 21.721], [0.722, 3.16, 23.864], [8.409, 6.64, 21.406], [8.559, 4.91, 24.966], [1.836, 1.408, 23.576], [9.658, 4.773, 17.968], [0.724, 6.66, 23.867], [5.615, 5.137, 19.748], [5.629, 5.015, 16.576], [4.566, 8.415, 23.386], [4.598, 3.159, 25.335], [8.839, 1.369, 15.103], [5.27, 3.144, 21.589], [8.498, 1.423, 12.244], [9.28, 9.968, 14.154], [3.358, 8.041, 13.534], [1.034, 3.848, 17.49], [7.333, 1.512, 16.769], [7.09, 9.463, 14.199], [1.878, 7.018, 18.025], [6.511, 5.17, 13.272], [1.604, 3.131, 19.62], [1.818, 5.597, 16.232], [2.268, 5.971, 13.878], [0.513, 8.487, 19.818], [10.09, 6.254, 16.838], [2.353, 9.979, 17.745], [5.066, 8.714, 15.532], [0.265, 5.144, 19.685], [2.998, 1.487, 20.03], [10.568, 8.458, 17.518], [5.639, 0.92, 15.287], [7.255, 7.982, 16.185], [6.778, 3.142, 19.71], [6.89, 5.886, 15.292], [4.2, 2.144, 14.051], [0.92, 3.934, 14.64], [5.169, 6.445, 11.936], [7.095, 9.913, 17.603], [10.698, 2.26, 15.968], [4.006, 8.112, 17.681]]}, "notes_on_the_results": {"known_limit": "Where our DFT code holds a lanthanide's 4f shell in the core, it uses pslibrary's PAW files with an added f projector. That projector was set by agreement with VASP, so a repeat in VASP isn't wholly independent. "}, "run_times": ["melt and quench of 2 cells with the learned potential PET-MAD, 64 runs (174 atoms): 3,325 to 5,804 s each on 4 vCPUs (AMD EPYC, Intel Xeon).", "r²SCAN relaxation in our DFT code, 128 runs (174 atoms): 193 to 1,130 s each on 16 vCPUs (AMD EPYC, Intel Xeon).", "HSE06 single point in our DFT code, 4 runs (174 atoms): 570 to 1,102 s each on 16 vCPUs (AMD EPYC, Intel Xeon)."]}